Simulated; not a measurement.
{"formula": "HfRuIrAl", "space_group": "F-43m", "property": "lattice thermal conductivity", "of": {"temperature_K": 600}, "method": {"name": "the phonons' Boltzmann equation with three-phonon, four-phonon and isotope scattering, and wave-like tunnelling between branches, on forces from r²SCAN", "program": "The DFT code, phono3py 4.13 and FourPhonon 1.3, with our own scripts for the force constants", "known_error": "In our test of r²SCAN near 300 K on 44 crystals that are bonded in three dimensions, it lay typically 13% above single crystals' measured values and 50% above polycrystals', and one in ten was off by a factor of 2."}, "notes": ["The crystal is taken as perfectly ordered, and any mixing of its elements on one kind of site, as in a solid solution, would usually lower the conductivity, and greatly if their masses differ widely.", "The conductivity is a mean over directions, for the perfect lattice as it is at 0 K, whether or not that survives to this temperature.", "The force constants were fitted to the forces in 84 randomly displaced supercells, without the long-range forces of Born charges, for which the crystal's gap in r²SCAN is too narrow.", "The strongest bonds set the cubic forces' share, which says little of a loosely held atom.", "The carriers' medians are weighted by the heat that each mode carries, and that of the free path needn't be the product of the other two. These medians follow whichever modes still carry the heat, so more scattering can raise them.", "Branches are counted from the lowest at each wavevector.", "The phonons' mesh has 3,375 wavevectors, and a listed mode's share of the heat is that of all its equivalent wavevectors together. The modes nearest Γ also stand for the longer waves that the mesh misses, so their shares, and those of the lowest frequencies, depend on the mesh.", "Tunnelling between branches is in the conductivity, and is left out of the shares of the heat and of the medians.", "The grains' walls are taken to scatter every phonon.", "Wavevectors q are in the reciprocal axes of the conventional cell.", "The values leave out spin–orbit coupling.", "The remaining notes are on the crystal's structure and ground state.", "The ground state's two gaps alone don't show whether spin–orbit coupling has inverted the bands.", "In an intermetallic compound, boride, carbide or silicide of a transition metal, the gap in r²SCAN can be too wide as well as too narrow."], "structure": {"cell": {"a": 6.249}, "sites": [["Hf", "4a", 0, 0, 0], ["Ru", "4c", 0.25, 0.25, 0.25], ["Ir", "4d", 0.75, 0.75, 0.75], ["Al", "4b", 0.5, 0.5, 0.5]], "relaxed_in": "r²SCAN", "starting_structure": "a calculated one from the Alexandria database"}, "values": {"conductivity_W_per_m_K": 9.4, "isotopically_pure_conductivity_W_per_m_K": 9.5, "conductivity_in_100_nm_grains_W_per_m_K": 6.3, "frequency_below_which_heat_is_carried_in_100_nm_grains_cm-1": {"50%": 89, "90%": 163}, "percent_of_heat_by_the_lowest_three_branches_in_100_nm_grains": 83, "lattice_thermal_diffusivity_mm2_per_s": 3.5, "isochoric_heat_capacity_MJ_per_m3_K": 2.66, "heat_carriers": {"median_free_path_nm": 39, "median_speed_km_per_s": 2.7, "median_lifetime_ps": 13, "percent_of_heat_capacity_that_carries_half_the_heat": 1.9}, "frequency_below_which_heat_is_carried_cm-1": {"50%": 78, "90%": 155}, "percent_of_heat_by_frequency_cm-1": {"0 to 20": 6, "20 to 40": 14, "40 to 60": 11, "60 to 80": 22, "80 to 100": 17, "100 to 120": 12, "120 to 140": 6, "140 to 160": 4, "160 to 180": 4, "over 180": 4}, "percent_of_heat_by_branch": {"1": 24, "2": 28, "3": 36, "4": 3, "5": 3, "6": 2, "7 to 12": 4}, "modes_that_carry_the_most_heat": [{"branch": 3, "at": "q = (1/5, 1/15, 1/15)", "equivalent_wavevectors": 24, "frequency_cm-1": 62, "speed_km_per_s": 4.8, "lifetime_ps": 28, "percent_of_heat": 4.3}, {"branch": 3, "at": "q = (1/15, 1/15, 1/15)", "equivalent_wavevectors": 8, "frequency_cm-1": 33, "speed_km_per_s": 5.3, "lifetime_ps": 39, "percent_of_heat": 3.4}, {"branch": 1, "at": "q = (1/15, 1/15, 1/15)", "equivalent_wavevectors": 8, "frequency_cm-1": 19, "speed_km_per_s": 3.0, "lifetime_ps": 110, "percent_of_heat": 3.0}, {"branch": 2, "at": "q = (1/15, 1/15, 1/15)", "equivalent_wavevectors": 8, "frequency_cm-1": 19, "speed_km_per_s": 3.0, "lifetime_ps": 110, "percent_of_heat": 3.0}, {"branch": 3, "at": "q = (2/15, 0, 0)", "equivalent_wavevectors": 6, "frequency_cm-1": 38, "speed_km_per_s": 5.2, "lifetime_ps": 49, "percent_of_heat": 2.9}, {"branch": 3, "at": "q = (2/15, 2/15, 0)", "equivalent_wavevectors": 12, "frequency_cm-1": 53, "speed_km_per_s": 5.0, "lifetime_ps": 24, "percent_of_heat": 2.3}, {"branch": 3, "at": "q = (1/3, 1/5, 1/15)", "equivalent_wavevectors": 48, "frequency_cm-1": 102, "speed_km_per_s": 3.8, "lifetime_ps": 13, "percent_of_heat": 2.1}, {"branch": 3, "at": "q = (1/5, 1/5, 1/15)", "equivalent_wavevectors": 24, "frequency_cm-1": 79, "speed_km_per_s": 4.5, "lifetime_ps": 17, "percent_of_heat": 2.0}], "heat_capacity_weighted_anharmonic_linewidth_percent_of_frequency": 0.91, "cubic_forces_at_classical_thermal_displacements_percent_of_harmonic": 14, "four_phonon_percent_of_heat_carrying_phonons_scattering": 7, "tunnelling_percent_of_conductivity": 1}, "ground_state": {"method": "r²SCAN", "program": "dft", "energy_above_hull_meV_per_atom": 0, "magnetic_order": "none"}, "notes_on_the_results": {"notes": ["The conductivity would be 8% higher without four-phonon scattering, and 1% lower in the relaxation-time approximation.", "Our own correction for the longest sound waves, which phono3py's mesh samples poorly, gives 8% of the conductivity.", "By the fitted force constants, the lowest optical mode at Γ is 175 cm⁻¹, with 50% of its kinetic energy on Hf and 49% on Ir; and the lowest mode of the waves that double the cell, at L, is 99 cm⁻¹, moving the atoms mostly across the wavevector, with 46% of its kinetic energy on Ir and 45% on Hf. A mode can be low because its atoms are heavy, so these shares needn't show which atom is held most loosely.", "A separate calculation of its harmonic spectrum, by frozen waves, found no imaginary mode at its own wavevectors."]}, "run_times": {"this_property": ["Drawing of randomly displaced supercells: 1 s on 4 vCPUs (AMD EPYC).", "r²SCAN single point, 80 runs: from 13 s (16 atoms, 96 k-points) to 57 s (32 atoms, 90 k-points) on 16 vCPUs (AMD EPYC), summing to 32 min.", "r²SCAN single point, 8 runs (16 atoms): from 28 s (4×4×4 k-mesh) to 37 s (72 k-points) on 4 vCPUs (AMD EPYC), summing to 4.3 min.", "phono3py and FourPhonon, phonon Boltzmann transport with three-phonon scattering and randomly sampled four-phonon processes, after a fit of force constants to given forces (4 atoms, 3,375 three-phonon q-points): 2.3 min on 16 vCPUs (AMD EPYC).", "Together these used 9.5 vCPU-hours."]}}